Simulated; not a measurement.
{"formula": "Mg3AuZn8", "space_group": "R3m", "property": "Mössbauer parameters", "of": {"nucleus": "197Au"}, "method": {"name": "r²SCAN", "program": "dft", "known_error": "Those of linear gold(I) were 11 to 38% too small, and those of square-planar gold(III) up to 1.9 mm/s off, most of all where the measured one is near zero."}, "notes": ["Spin–orbit coupling is left out, which can move the gradients at and beside Au. In our tests it moved some heavy elements' by next to nothing, and Bi's in Bi₂Se₃ by over half."], "values": {"sites": {"Au": {"isomer_shift_mm_per_s": null, "quadrupole_splitting_mm_per_s": -0.05}}}, "structure": {"cell": {"a": 5.095, "c": 24.987}, "sites": [["Mg", "3a", 0, 0, 0], ["Mg", "3a", 0, 0, 0.126], ["Mg", "3a", 0, 0, 0.5052], ["Au", "3a", 0, 0, 0.6277], ["Zn", "3a", 0, 0, 0.3146], ["Zn", "3a", 0, 0, 0.8145], ["Zn", "9b", 0.1666, 0.8334, 0.3975], ["Zn", "9b", 0.1667, 0.8333, 0.8981]], "relaxed_in": "r²SCAN", "starting_structure": "a calculated one from the Alexandria database"}, "ground_state": {"method": "r²SCAN", "program": "dft", "energy_above_hull_meV_per_atom": 33, "magnetic_order": "none"}, "notes_on_the_results": {"notes": ["The parameters are for atoms at rest. Velocities are for the γ ray of 77.3 keV. The splitting has the sign of eQVzz, for the ground level's tabulated quadrupole moment Q of +547 mb (Stone, IAEA, INDC(NDS)-0833, 2021).", "At Au the isomer shift comes out as +0.84 mm/s.", "At Au, a coarser mesh of k-points changes the quadrupole splitting by 0.02 mm/s.", "So its gradient, in 10²¹ V/m², isn't given as a value: Vzz = −0.43 along c (towards a neighbouring Mg) and η = 0.", "By Löwdin's projections in the DFT code, Au's d orbitals hold 9.79 electrons, and dxy + dx²−y² − (dxz + dyz)/2 − dz² is 0.00, with z along the axis of Vzz. These counts move charge from anions to cations, so they compare only between sites with like neighbours, and to about 0.03 electron. A positive imbalance makes Vzz more positive, but uneven p orbitals, which aren't counted, often outweigh it.", "The isomer shift is against a source in Pt, from the density at the nucleus by a straight line that is fitted to the measured shifts of 12 sites. It misses those by nearly a fifth of their range, so the shift isn't given as a value."]}, "run_times": {"this_property": ["r²SCAN single point with electric field gradients (12 atoms, 1,323 k-points): 67 s on 4 vCPUs (Intel Xeon).", "r²SCAN single point with electric field gradients on a coarser k-mesh as a check (12 atoms, 500 k-points): 68 s on 4 vCPUs (Intel Xeon).", "r²SCAN single point (12 atoms, 500 k-points): 39 s on 4 vCPUs (AMD EPYC).", "Together these used 12 vCPU-minutes."]}}